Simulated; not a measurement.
{"formula": "TlBiZn2Cl8", "space_group": "R-3", "property": "refractive index and optical absorption", "method": {"name": "r²SCAN+rVV10 by independent particles, moved to HSE06's gap, without excitons, local fields, phonons or spin–orbit coupling", "program": "dft", "known_error": "In our tests on 54 crystals with direct gaps over 1.2 eV, it missed the refractive index measured below the gap by 3% on average, while Abbe numbers were about a quarter too high, and absorption near the edge was often only half the measured."}, "notes": ["If p, d or f levels of Tl and Bi form a band edge, spin–orbit coupling mixes them, which can brighten a weak or forbidden transition, though not one that parity forbids, and can shrink the spread between polarisations.", "The onsets share the error of HSE06's gap. In our tests on ten halides of Tl or Pb, HSE06 without spin–orbit coupling missed the measured gap by 0.3 eV on average, either way.", "In our tests on five halides of Tl or Pb, HSE06's gap with the coupling was 0.4 to 1.0 eV narrower than the measured one.", "Coordinates of k are in the reciprocal axes of the conventional cell.", "The remaining notes are on the crystal's structure and ground state.", "Without spin–orbit coupling, the gap in r²SCAN+rVV10 of a compound of Pb, Bi or Po can be far wider than the real one, as it is in PbTe and Bi₂Te₃.", "With spin–orbit coupling a gap in r²SCAN+rVV10 is usually too narrow, so it needn't be nearer the real one than the gap without."], "caution": "Some of these results are doubtful; see the notes after them.", "structure": {"cell": {"a": 6.32, "c": 27.235}, "sites": [["Tl", "3a", 0, 0, 0], ["Bi", "3b", 0, 0, 0.5], ["Zn", "6c", 0, 0, 0.2555], ["Cl", "6c", 0, 0, 0.3356], ["Cl", "18f", 0.0092, 0.3174, 0.8912]], "relaxed_in": "r²SCAN+rVV10", "starting_structure": "a calculated one from the Alexandria database"}, "values": {"refractive_index_at_long_wavelengths": 1.97, "electronic_permittivity": 3.88, "refractive_index_at_589_nm": 2.03, "refractive_index_at_589_nm_by_polarisation": {"across c": 2.02, "along c": 2.04}, "birefringence_at_long_wavelengths": 0.01, "birefringence_at_589_nm": 0.011, "abbe_number": 23, "onset_of_direct_absorption_at_1_per_μm_eV": 4.56, "onset_above_band_gap_eV": 0.12, "onset_of_direct_absorption_at_10_per_μm_eV": 4.8, "direct_absorption_at_589_nm_per_μm": 0, "efficiency_of_an_ideal_solar_cell_0.5_μm_thick_by_direct_absorption_percent": 0.0}, "ground_state": {"method": "r²SCAN+rVV10", "program": "dft", "energy_above_hull_meV_per_atom": 37, "magnetic_order": "none"}, "notes_on_the_results": {"notes": ["Every transition is moved up by 0.75 eV, which makes the least direct gap 4.47 eV, as in HSE06. The band gap in HSE06 is 4.44 eV, and without phonons nothing is absorbed between the two.", "The transition across r²SCAN+rVV10's least direct gap, at a point near k = (0.53, −0.43, 1.17), is weak: its Kane energy 2|p|²/m is 0.04 eV, as a mean over polarisations (0.01 across c and 0.11 along c). The first transition at that point whose mean Kane energy is 1 eV or more lies 0.60 eV higher.", "Some polarisation reaches 1 per μm at 4.50 eV, and at 4.60 eV all of them do, a spread of 0.11 eV. By axis, it is first reached at 4.60 eV across c and 4.50 eV along c. In between, the strongest absorption falls back to 1.2 per μm, at 4.60 eV.", "Up to 11 eV, the mean ε₂, smoothed by 0.1 eV, has peaks of 5.1 at 5.3 eV, 6.5 at 6.3 eV and 4.3 at 10.1 eV.", "Spin–orbit coupling, which is left out, narrows the least direct gap by 0.97 eV, and may move the onsets by as much."]}, "run_times": {"this_property": ["HSE06 single point with band energies (12 atoms, 25 k-points, bands at 5 k-points): 17 s on 16 vCPUs (Intel Xeon).", "r²SCAN+rVV10 single point with independent-particle optics (12 atoms, 49 k-points, 111 bands, k·p interpolation between the k-points): 33 s on 4 vCPUs (Intel Xeon).", "r²SCAN+rVV10 single point with independent-particle optics (12 atoms, 49 k-points, 1 k-point for the optics, 29 empty bands): 27 s on 4 vCPUs (Intel Xeon).", "Together these used 8.5 vCPU-minutes."]}}